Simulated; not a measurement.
{"formula": "Ba3SrCo4O12", "space_group": "Pmm2", "property": "electric field gradients and quadrupole couplings", "method": {"name": "r²SCAN+U (U = 2.3 eV on Co)", "program": "dft", "known_error": "In our tests on 74 crystals, none a known magnet or with a U, 83 quadrupole couplings lay typically 10% from the measured ones, but small ones can be far off, and in four salts with nearly degenerate d orbitals Fe's Mössbauer splittings were mostly 1.6 to 3 times too large."}, "notes": ["The gradients are for atoms at rest. Vzz is the tensor's principal value of largest size. A coupling is the size of eQVzz/h, for the isotope's tabulated quadrupole moment Q (Stone, IAEA, INDC(NDS)-0833, 2021). A site's number counts its element's sites in the structure's order.", "The gradients are those of the magnetic state, whose order, uneven filling of the orbitals or slight distortion can give a site a gradient or an asymmetry that the structure's symmetry forbids. Where it makes a site's atoms differ, the largest is given. An NQR line leaves out the hyperfine field of that order, which would split it.", "The remaining notes are on the crystal's structure and ground state.", "In our tests on oxides, the gap in r²SCAN with a U missed measured ones by 0.5 eV on average, and was about as often too wide as too narrow.", "r²SCAN+U can choose the wrong magnetic order, or give one to a crystal that really has none."], "caution": "Some of these results are doubtful; see the notes after them.", "structure": {"cell": {"a": 4.749, "b": 5.611, "c": 9.705}, "sites": [["Ba", "1a", 0, 0, 0], ["Ba", "1b", 0, 0.5, 0.4976], ["Ba", "1c", 0.5, 0, 0.6665], ["Sr", "1d", 0.5, 0.5, 0.1645], ["Co", "2e", 0.2498, 0, 0.329], ["Co", "2f", 0.2498, 0.5, 0.8365], ["O", "1a", 0, 0, 0.4804], ["O", "1b", 0, 0.5, 0.9872], ["O", "1c", 0.5, 0, 0.1788], ["O", "1d", 0.5, 0.5, 0.6859], ["O", "2g", 0, 0.2236, 0.2552], ["O", "2g", 0, 0.2785, 0.7605], ["O", "2h", 0.5, 0.2249, 0.4013], ["O", "2h", 0.5, 0.28, 0.9133]], "relaxed_in": "r²SCAN+U (U = 2.3 eV on Co)", "starting_structure": "a calculated one from the Materials Project"}, "values": {"sites": {"Ba1": {"Vzz_1e21_V_per_m2": 12.6, "asymmetry": 0.22, "isotope": "137Ba", "quadrupole_coupling_size_MHz": 71.9, "highest_NQR_line_MHz": 36.2}, "Ba2": {"Vzz_1e21_V_per_m2": 12.4, "asymmetry": 0.22, "isotope": "137Ba", "quadrupole_coupling_size_MHz": 71.0, "highest_NQR_line_MHz": 35.8}, "Ba3": {"Vzz_1e21_V_per_m2": 10.7, "asymmetry": 0.47, "isotope": "137Ba", "quadrupole_coupling_size_MHz": 61.3, "highest_NQR_line_MHz": 31.8}, "Sr": {"Vzz_1e21_V_per_m2": 6.44, "asymmetry": 0.11, "isotope": "87Sr", "quadrupole_coupling_size_MHz": 47.5, "highest_NQR_line_MHz": 7.91}, "Co1": {"Vzz_1e21_V_per_m2": -12.7, "asymmetry": 0.86, "Vzz_axis": "along b", "isotope": "59Co", "quadrupole_coupling_size_MHz": 129, "highest_NQR_line_MHz": 25.5}, "Co2": {"Vzz_1e21_V_per_m2": -12.8, "asymmetry": 0.96, "Vzz_axis": "along b", "isotope": "59Co", "quadrupole_coupling_size_MHz": 130, "highest_NQR_line_MHz": 25.1}, "O1": {"Vzz_1e21_V_per_m2": -12.6, "asymmetry": 0.2, "isotope": "17O", "quadrupole_coupling_size_MHz": 7.8, "highest_NQR_line_MHz": 2.32}, "O2": {"Vzz_1e21_V_per_m2": -13.1, "asymmetry": 0.2, "isotope": "17O", "quadrupole_coupling_size_MHz": 8.12, "highest_NQR_line_MHz": 2.42}, "O3": {"Vzz_1e21_V_per_m2": -11.9, "asymmetry": 0.2, "isotope": "17O", "quadrupole_coupling_size_MHz": 7.38, "highest_NQR_line_MHz": 2.2}, "O4": {"Vzz_1e21_V_per_m2": -12.5, "asymmetry": 0.23, "isotope": "17O", "quadrupole_coupling_size_MHz": 7.73, "highest_NQR_line_MHz": 2.3}, "O5": {"Vzz_1e21_V_per_m2": -9.93, "asymmetry": 0.02, "isotope": "17O", "quadrupole_coupling_size_MHz": 6.15, "highest_NQR_line_MHz": 1.84}, "O6": {"Vzz_1e21_V_per_m2": -9.79, "asymmetry": 0.0, "isotope": "17O", "quadrupole_coupling_size_MHz": 6.06, "highest_NQR_line_MHz": 1.82}, "O7": {"Vzz_1e21_V_per_m2": -9.27, "asymmetry": 0.0, "isotope": "17O", "quadrupole_coupling_size_MHz": 5.74, "highest_NQR_line_MHz": 1.72}, "O8": {"Vzz_1e21_V_per_m2": -9.48, "asymmetry": 0.02, "isotope": "17O", "quadrupole_coupling_size_MHz": 5.87, "highest_NQR_line_MHz": 1.76}}}, "ground_state": {"method": "r²SCAN+U", "program": "dft", "energy_above_hull_meV_per_atom": 11, "magnetic_order": "antiferromagnetic", "kind_of_order_is_decided_in_this_method": false}, "notes_on_the_results": {"notes": ["By Löwdin's projections, Co1's d orbitals hold 7.13 electrons, and dxy + dx²−y² − (dxz + dyz)/2 − dz² is −0.42, with z along the axis of Vzz; Co2's d orbitals hold 7.13 electrons, and dxy + dx²−y² − (dxz + dyz)/2 − dz² is −0.44, with z along the axis of Vzz. These counts move charge from anions to cations, so they compare only between sites with like neighbours, and to about 0.03 electron. A positive imbalance makes Vzz more positive, but uneven p orbitals, which aren't counted, often outweigh it.", "Where the asymmetry is near 1, Vzz's sign and axis say little.", "The remaining notes are on the crystal's structure and ground state.", "The magnetic order is undecided, since the lowest states are too close to rank with confidence.", "The gap depends on the order: in r²SCAN+U and on the same k-points, another state, with a net moment of 4.0 μB per formula unit, has a gap that is 0.10 eV narrower.", "The electrons with a U may settle in several states, and this is the lowest that a search found in this cell."]}, "run_times": {"this_property": ["r²SCAN+U single point with electric field gradients (40 atoms, 72 k-points, spin-polarised): 89 s on 16 vCPUs (AMD EPYC).", "r²SCAN+U single point (40 atoms, 72 k-points, spin-polarised): 2.6 min on 16 vCPUs (AMD EPYC).", "Together these used 66 vCPU-minutes."]}}